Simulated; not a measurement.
{"formula": "YPd3Ga2", "space_group": "P6/mmm", "property": "plasma frequency and Fermi velocity", "method": {"name": "r²SCAN", "program": "The DFT code and BoltzTraP2 26.3.1", "known_error": "In our tests on 28 metals, its plasma frequencies missed the measured ones by 13% in the median and were mostly too high, most of all in the magnets Fe and FeSn, at 1.7 and 2.6 times the measured."}, "notes": ["BoltzTraP2 interpolated the bands from 1037 irreducible k-points. The sums over the Fermi surface are at 300 K, without spin–orbit coupling. The plasma frequency is Drude's, unscreened. All electrons are taken to have one mean free path λ, which isn't calculated. Correlations that make electrons heavier are left out."], "structure": {"cell": {"a": 5.533, "c": 3.957}, "sites": [["Y", "1a", 0, 0, 0], ["Pd", "3g", 0.5, 0, 0.5], ["Ga", "2c", "1/3", "2/3", 0]], "relaxed_in": "r²SCAN", "starting_structure": "a calculated one from the Alexandria database"}, "values": {"plasma_frequency_eV": 5.57, "rms_fermi_velocity_1e5_m_per_s": 6.47, "resistivity_times_mean_free_path_1e-16_ohm_m2": 11.3, "lowest_plasma_frequency_eV": 3.96, "highest_plasma_frequency_eV": 7.86, "resistivity_times_mean_free_path_along_best_axis_1e-16_ohm_m2": 6.77, "resistivity_times_mean_free_path_along_worst_axis_1e-16_ohm_m2": 17.1}, "ground_state": {"method": "r²SCAN", "program": "dft", "energy_above_hull_meV_per_atom": 49, "magnetic_order": "none"}, "notes_on_the_results": {"notes": ["The plasma frequency is 3.96 eV in the ab plane and 7.86 along c, with a root mean square of 5.57. On their own k-mesh, these sums have 0.50 states per eV and atom at the Fermi level.", "The resistivity times λ is 17.1 × 10⁻¹⁶ Ω m² in the ab plane and 6.77 along c, with a harmonic mean of 11.3.", "The remaining notes are on the crystal's structure and ground state.", "The crystal lies 49 meV per atom above another structure of this formula, one from Alexandria in space group P6_3/mmc."]}, "run_times": {"this_property": ["r²SCAN single point with band energies, 5 runs (6 atoms, 490 k-points): from 11 s (bands at 84 k-points) to 33 s (bands at 320 k-points) on 4 vCPUs (Intel Xeon), summing to 2.0 min.", "r²SCAN single point with band energies, 2 runs (6 atoms, 490 k-points): 7 s (bands at 396 k-points) and 24 s (bands at 1,037 k-points) on 16 vCPUs (Intel Xeon).", "BoltzTraP2, band interpolation and Boltzmann transport, 4 runs (6 atoms, 5 bands): from 12 s (171 irreducible k-points) to 27 s (1,037 irreducible k-points) on 4 vCPUs (AMD EPYC), summing to 69 s.", "Together these used 21 vCPU-minutes."]}}